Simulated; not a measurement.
{"formula": "YRuZn", "space_group": "Imma", "property": "electric field gradients and quadrupole couplings", "method": {"name": "r²SCAN", "program": "dft", "known_error": "In our tests on 74 crystals, none a known magnet or with a U, 83 quadrupole couplings lay typically 10% from the measured ones, but small ones can be far off, and in four salts with nearly degenerate d orbitals Fe's Mössbauer splittings were mostly 1.6 to 3 times too large."}, "notes": ["The gradients are for atoms at rest. Vzz is the tensor's principal value of largest size. A coupling is the size of eQVzz/h, for the isotope's tabulated quadrupole moment Q (Stone, IAEA, INDC(NDS)-0833, 2021).", "The gradients are those of the magnetic state, whose order, uneven filling of the orbitals or slight distortion can give a site a gradient or an asymmetry that the structure's symmetry forbids. Where it makes a site's atoms differ, the largest is given. An NQR line leaves out the hyperfine field of that order, which would split it.", "The remaining notes are on the crystal's structure and ground state.", "r²SCAN can give a metal moments that are too large, or that the real one lacks, and can choose the wrong order."], "caution": "Some of these results are doubtful; see the notes after them.", "structure": {"cell": {"a": 5.246, "b": 5.441, "c": 7.514}, "sites": [["Y", "4e", 0, 0.25, 0.6315], ["Ru", "4a", 0, 0, 0], ["Zn", "4c", 0.25, 0.25, 0.25]], "relaxed_in": "r²SCAN", "starting_structure": "a calculated one from the Alexandria database"}, "values": {"sites": {"Y": {"Vzz_1e21_V_per_m2": -2.43, "asymmetry": 0.3}, "Ru": {"Vzz_1e21_V_per_m2": -5.17, "asymmetry": 0.23, "isotope": "101Ru", "quadrupole_coupling_size_MHz": 57.5, "highest_NQR_line_MHz": 17.1}, "Zn": {"Vzz_1e21_V_per_m2": 7.14, "asymmetry": 0.92, "Vzz_axis": "at 32° to its shortest bond (to Zn)", "isotope": "67Zn", "quadrupole_coupling_size_MHz": 21.1, "highest_NQR_line_MHz": 5.65}}}, "ground_state": {"method": "r²SCAN", "program": "dft", "energy_above_hull_meV_per_atom": 2, "magnetic_order": "ferromagnetic"}, "notes_on_the_results": {"notes": ["At Y and Ru, a coarser mesh of k-points may change the gradient by up to a quarter, or by 0.04 × 10²¹ V/m² where it is small.", "Where the asymmetry is near 1, Vzz's sign and axis say little.", "The remaining notes are on the crystal's structure and ground state.", "The ground state leaves out spin–orbit coupling, which is strong on Ru, and can change or remove the moments, and with them the order and any gap."]}, "run_times": {"this_property": ["r²SCAN single point with electric field gradients, 2 runs (6 atoms, spin-polarised): 35 s (12×12×12 k-mesh) and 52 s (3,888 k-points) on 16 vCPUs (AMD EPYC)."]}}